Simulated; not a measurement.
{"formula": "TlCaMnCl5", "space_group": "C2/c", "property": "magnetic ordering temperature, exchange couplings and magnons", "method": {"name": "r²SCAN+U+rVV10 (U = 1.7 eV on Mn) fit to collinear orders' energies, with a classical Monte Carlo", "program": "The DFT code and UppASD 6.0.2", "known_error": "On oxides and fluorides with a U it was mostly too low, and came within a quarter of the measured ordering temperature for 7 of 9 in our first test but only 1 of 11 in a second, where it gave 0.1 to 2 times the measured one, and it was far too high for a ferromagnetic iodide."}, "notes": ["These values belong to the calculated collinear order, which may well not be the real one, and another order would have others.", "The couplings are from the energies of collinear orders, with the relaxed crystal held. 15 runs were made, in cells of up to 32 atoms. The k-meshes have 12 to 27 points.", "The model leaves out anisotropy, which can hold a collinear order against a small gain.", "The Curie–Weiss temperature is much rougher than an ordering temperature, and can have the wrong sign where couplings compete.", "A coupling's neighbours are the number of such pairs that an atom of its first site has, on average.", "With the same couplings, quantum spins S would have mean-field and Curie–Weiss temperatures (S + 1)/S times as large as these classical ones.", "With a U the couplings and magnons may still be too strong. Classical spins order too low, which can hide that in the temperature.", "The values leave out spin–orbit coupling.", "The remaining notes are on the crystal's structure and ground state.", "In our tests on five chlorides and bromides, the gap in r²SCAN with a U was up to 1.5 eV too narrow.", "With spin–orbit coupling a gap in r²SCAN+U+rVV10 is usually too narrow, so it needn't be nearer the real one than the gap without.", "r²SCAN+U+rVV10 can choose the wrong magnetic order, or give one to a crystal that really has none."], "caution": "Some of these results are doubtful; see the notes after them.", "structure": {"cell": {"a": 8.756, "b": 11.974, "c": 9.573, "beta": 111.59}, "sites": [["Tl", "4e", 0, 0.3448, 0.25], ["Ca", "4a", 0, 0, 0], ["Mn", "4e", 0, 0.6803, 0.25], ["Cl", "4e", 0, 0.091, 0.25], ["Cl", "8f", 0.1217, 0.2066, 0.6163], ["Cl", "8f", 0.1817, 0.4307, 0.9482]], "relaxed_in": "r²SCAN+U+rVV10 (U = 1.7 eV on Mn)", "starting_structure": "a calculated one from the Alexandria database"}, "values": {"neel_temperature_K": null, "mean_field_temperature_K": null, "curie_weiss_temperature_K": -1.5, "model_keeps_the_order": false, "magnon_bandwidth_meV": null, "mean_spins_with_what_they_induce_μB": {"Mn": 5.0}, "chief_couplings": [{"pair": "Mn–Mn", "distance_Å": 5.43, "neighbours": 2, "spins": "opposed", "J_meV": -0.03}, {"pair": "Mn–Mn", "distance_Å": 6.45, "neighbours": 2, "spins": "opposed", "J_meV": -0.02}, {"pair": "Mn–Mn", "distance_Å": 7.42, "neighbours": 4, "spins": "parallel", "J_meV": -0.03}, {"pair": "Mn–Mn", "distance_Å": 7.76, "neighbours": 2, "spins": "opposed", "J_meV": -0.03}, {"pair": "Mn–Mn", "distance_Å": 8.76, "neighbours": 2, "spins": "parallel", "J_meV": -0.03}, {"pair": "Mn–Mn", "distance_Å": 9.03, "neighbours": 2, "spins": "opposed", "J_meV": -0.02}]}, "ground_state": {"method": "r²SCAN+U+rVV10", "program": "dft", "energy_above_hull_meV_per_atom": 63, "magnetic_order": "antiferromagnetic", "kind_of_order_is_decided_in_this_method": false}, "notes_on_the_results": {"notes": ["They are fitted to E = −Σ J e·e over pairs of unit vectors, so a positive J favours parallel spins. There are 6 couplings, out to 9.0 Å, which take in those of longer bonds. The fit misses the energies by 0.00 meV per spin, where those energies span 0.24 meV per spin.", "All of one atom's couplings add up to: Mn +0.03 meV. In such a sum each counts as positive where it favours this order. In the model, parallel spins lie 0.21 meV per spin above this order, with the structure held.", "Cooled in UppASD, the model ends in a spiral or canted state, 0.06 meV per spin below this order. That gain is 79.7% of the cooled state's energy. In that state the Mn–Mn pairs at 7.42 Å that are parallel in this order have a mean cosine of 0.00, and the Mn–Mn pairs at 8.76 Å that are parallel in this order have a mean cosine of −1.00.", "In a classical Monte Carlo (UppASD) the cooled state orders at 0.36 K, against 0.59 K in mean field. Since that state isn't the collinear order that was calculated, neither of its temperatures is given as a value. The order's stiffness depends on distant couplings, which stand in for all longer ones, so the Monte Carlo's figure is rough.", "The remaining notes are on the crystal's structure and ground state.", "The magnetic order is undecided, since the lowest states are too close to rank with confidence.", "The gap depends on the order: in r²SCAN+U+rVV10 and on the same k-points, another state, with a net moment of 5.0 μB per formula unit, has a gap that is 0.05 eV narrower."]}, "run_times": {"this_property": ["r²SCAN+U+rVV10 single point, 15 runs (spin-polarised): from 9 s to 35 s (both of those: 32 atoms, 12 k-points) on 16 vCPUs, summing to 5.1 min.", "UppASD, classical Heisenberg Monte Carlo temperature scan with the model's ground state (2 spins and 14 couplings per cell, supercells of some thousands of spins): 99 s on 16 vCPUs (AMD EPYC).", "Together these used 1.8 vCPU-hours."]}}